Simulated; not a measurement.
{"formula": "Mg2PN3", "space_group": "Cmc2_1", "property": "point defect", "of": {"defect": "O on N's site", "site": ["N", "8b", 0.1405, 0.1968, 0.5498]}, "method": {"name": "r²SCAN supercell at one k-point, searched from several starting structures in PBEsol, relaxed in VASP, given its energies by single points in our DFT code, corrected for its size, and set against HSE06's band edges", "program": "VASP 6.6.1 for the supercells' structures, with our DFT code for their energies, our DFT code for the band edges and the permittivity, and pydefect 0.10.1 for the correction", "known_error": "Twenty donors' levels were 0.15 eV from measured ones on average, but the seven deeper than 0.1 eV were 0.4 off and the worst 1.4; formation energies were 0.5 eV off for Schottky and Frenkel pairs, nearly all in halides, and a like calculation of neutral oxygen vacancies was 0.8 eV off. All those tests but the oxygen vacancies' had VASP's energies for the supercells, and not our DFT code's. The cells weren't relaxed again in our DFT code, which would usually change the energies only slightly."}, "notes": ["The remaining notes are on the crystal's structure and ground state.", "The gap in r²SCAN is typically 20 to 30% too narrow, by our tests."], "caution": "Some of these results are doubtful; see the notes after them.", "structure": {"cell": {"a": 9.723, "b": 5.653, "c": 4.708}, "sites": [["Mg", "8b", 0.1633, 0.1662, 0], ["P", "4a", 0, 0.338, 0.478], ["N", "4a", 0, 0.3901, 0.1236], ["N", "8b", 0.1405, 0.1968, 0.5498]], "relaxed_in": "r²SCAN", "starting_structure": "a calculated one from the Materials Project"}, "values": {"host_band_gap_eV": 5.06, "stable_charges": [1, -1], "transition_levels": [{"charges": "+1/-1", "above_valence_band_eV": 3.41, "below_conduction_band_eV": 1.65}], "formation_energy_with_fermi_level_at_valence_band_top_eV": {"+1": -1.28, "-1": 5.54}, "formation_energy_with_fermi_level_in_mid_gap_eV": 1.25, "growth_for_these_energies": {"favours_the_defect": "most", "chemical_potentials_from_elements_at_0_K_eV": {"O": -4.29, "N": -1.12}, "in_equilibrium_with": ["solid MgO from the Materials Project", "solid MgP₄ from the Materials Project", "solid Mg₄P₆ON₁₂ (structure by analogy)"]}}, "ground_state": {"method": "r²SCAN", "program": "our DFT code", "energy_above_hull_meV_per_atom": 0, "magnetic_order": "none"}, "notes_on_the_results": {"notes": ["Charges from +1 to −1 were calculated, in a supercell of 72 atoms whose images lie 9.7 Å apart. There, at one mean-value k-point, away from Γ, VASP relaxed ten defect structures with PBEsol, and then, with r²SCAN, the best at each charge that the defect held. A relaxation stops, often at its first step in the second functional, once it is predicted to gain under 4 meV more in the first or 8 meV in the second, and that gain is counted. One that runs out of steps may have up to 50 meV left. The size correction (after Kumagai and Oba) uses a static permittivity of 7.4 to 12.8 by axis. Of two sites it is on the one that is lowest at a charge of +1, by 0.87 eV in PBEsol. Its other charges were started only there, and on another site its levels may differ.", "Aligned by the mean electrostatic potential, HSE06's valence-band top lies 0.64 eV below r²SCAN's, and its conduction-band bottom 0.12 eV above r²SCAN's, whose gap is 4.30 eV with the supercell's settings. Unless it is said below, a deep level stays put while those edges move, so its depth changes by that edge's shift.", "The formation energies and levels are from single points in our DFT code with r²SCAN, at the same k-point, on the structures that VASP relaxed: the perfect cell's and the defect's at charges of +1, 0 and −1, and also as the trapped electron distorts it. The elements' energies are our DFT code's too, as the chemical potentials are. The structures, the spins, the orbitals that decide which states count and the relaxation that follows a capture are VASP's. So are r²SCAN's own gap and band edges above.", "The level (+1/−1) takes more than one electron at once (negative U), and there the charge 0 lies 0.22 eV higher with its electron self-trapped (and its self-interaction taken out).", "At a charge of +1, it has 1 P at 1.64 Å and 3 Mg at 2.14 to 2.22 Å, where N had 1 P at 1.62 Å and 3 Mg at 2.07 to 2.14 Å. At a charge of −1, it has 4 Mg at 1.90 to 2.09 Å, where N had 1 P at 1.62 Å and 3 Mg at 2.07 to 2.14 Å, and lies 0.5 Å off the site, and one P atom has moved 1.0 Å away from the defect's site.", "The following capture's numbers are only for information, and aren't settled, since one of its two states is never stable. At a charge of 0 the defect can capture a hole from the valence-band top, which frees 3.63 eV. The atoms then move, by 3.7 amu^½ Å in mass-weighted distance, and give 2.74 eV to phonons, so the emission peaks at 0.90 eV. Of that relaxation, 0.29 eV is the correction for the cell's size, mostly for the ions' polarisation beyond it. The motion and its forces are only those within the cell. By the forces that set off that motion, the phonons' mean energy is 54 meV, and so the Huang–Rhys factor is 51. That makes the band 0.90 eV wide at half its height in the cold, and 1.02 eV at 300 K. The two states' parabolas cross 0.07 eV up, which is the classical barrier to capture without light. Any error in HSE06's gap passes into these energies. This capture is at the level (+1/0), 3.63 eV above the valence-band top and 1.43 eV below the conduction-band bottom. That isn't among the levels above, since the state at a charge of 0 misses being stable by 0.22 eV where it comes nearest. In that state the electron traps itself. 35% of its orbital is on one P, with 24% on one O and 25% in all on two N nearby. The P's 3 bonds to N, of 1.59 to 1.66 Å, lengthen by 0.03 Å, and its bond to O, of 1.64 Å, lengthens by 0.63 Å. The P moves 0.20 Å relative to those neighbours.", "With the Fermi level at the valence-band top, the formation energy is 2.35 eV at a charge of 0. By these runs that charge is never stable.", "N₂ and O₂ are taken as no richer than at 1000 K and 1 bar, and all else is at 0 K. With the Fermi level less than 1.28 eV above the valence-band top its energy is below zero, so it would form until it had pushed the Fermi level back.", "Only the nearest neighbours are listed, so longer bonds may be left out. HSE06 often makes so wide a gap too narrow, by a few tenths of an eV or, in the widest, by over 2 eV, so levels may lie further from one edge or both than is given, and one just inside the true gap may be missed. The edges' error also passes into the formation energies of charged states, and of those with a shallow or localised carrier."]}, "run_times": {"this_property": ["Our DFT code, r²SCAN single point, 6 runs: from 4 s (12 atoms, 72 k-points) to 23 s (72 atoms, 1 k-point, spin-polarised) on 4 vCPUs, summing to 78 s.", "Our DFT code, HSE06 single point with band energies (12 atoms, 48 k-points, bands at 5 k-points): 20 s on 16 vCPUs (AMD EPYC).", "Our DFT code, r²SCAN single point with band energies, 2 runs (12 atoms, 126 k-points): 8 s (bands at 4 k-points) and 9 s (bands at 16 k-points) on 4 vCPUs.", "Our DFT code, r²SCAN DFPT Γ-point phonons, permittivity and Born charges with their ground state (12 atoms, 72 k-points, further k-points of its own for the field's response): 19 s on 16 vCPUs (Intel Xeon).", "pydefect, finite-size charge corrections, 13 runs: 2 to 3 s each on 4 vCPUs (AMD EPYC), summing to 27 s.", "Its runs, timed or not, include those on the perfect crystal, and any on an element, but not those behind its hull of competing phases."]}}